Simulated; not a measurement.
{"formula": "Ho2Ni2Pb", "space_group": "Cmmm", "property": "surface energy and work function", "of": {"face": "(1 1 0)", "termination": "Ho, with Ni at 0.60 Å beneath it as cut"}, "method": {"name": "r²SCAN on a slab", "program": "our DFT code", "known_error": "In our r²SCAN tests, work functions were 0.2 eV too low on average and up to 0.7 (37 faces of 16 crystals), and five elements' mean surface energies within 21% of measurement; compounds' are untested."}, "notes": ["The slab has no spin, so any moment that Ni would take up at the face is left out.", "The surface stress is rough: in our test on one face of a metal, it went from 0.8 to 1.9 N/m with the mesh and the thickness.", "The cut breaks 15.0 Ho–Ni (2.82 Å), 15.0 Ho–Pb (3.34 Å), 3.7 Ho–Ho (3.66 Å) and 3.7 Ni–Ni (2.41 Å) bonds per nm², for the two new faces together.", "The slab is bare and stoichiometric. A learned potential (PET-OMat) chose its cut and starting positions, from which r²SCAN relaxed it. A reconstruction may have been missed, and no other thickness was tried.", "The values leave out spin–orbit coupling.", "The remaining notes are on the crystal's structure and ground state.", "Ho is calculated as trivalent, with its 4f electrons held in the core, so their moment and levels are left out. Its PAW file is pslibrary's, regenerated with an added f projector that was set by agreement with VASP.", "The ground state's values with spin–orbit coupling are our DFT code's without it, plus the changes that VASP finds in r²SCAN, since our DFT code can't add it with our PAW files that hold 4f electrons in the core."], "caution": "The crystal's structure or ground state is in some doubt; see the notes after the results.", "structure": {"cell": {"a": 3.942, "b": 14.102, "c": 3.645}, "sites": [["Ho", "4i", 0, 0.1405, 0], ["Ni", "4j", 0, 0.2991, 0.5], ["Pb", "2c", 0.5, 0, 0.5]], "relaxed_in": "r²SCAN", "starting_structure": "a calculated one from the Materials Project", "slab": {"atoms": 20, "thickness_A": 15.2, "surface_cell": {"a": 3.64, "b": 7.32, "gamma": 90.0}}}, "values": {"surface_energy_J_per_m2": 1.34, "work_function_eV": 3.26, "tensile_surface_stress_averaged_over_directions_N_per_m": 1.5, "outer_atoms_move_out_from_slab_middle_A": {"Ho": -0.21}}, "ground_state": {"method": "r²SCAN", "program": "our DFT code", "energy_above_hull_meV_per_atom": 0, "magnetic_order_without_4f_moments": "none"}, "notes_on_the_results": {"notes": ["The remaining notes are on the crystal's structure and ground state.", "Learned potentials relaxed some other structures of this formula and put them higher, and DFT didn't calculate them, so one may still be lower."]}, "run_times": {"this_property": ["The learned potential PET-OMat, first guess at the structure, which DFT may not use (5 atoms): 11 s on 4 vCPUs (AMD EPYC).", "The learned potential PET-OMat, screening and relaxations of candidate slabs, 3 runs (at most 112 atoms): from 41 s (1 face) to 2.4 min (12 faces) on 16 vCPUs (AMD EPYC), summing to 3.7 min.", "Our DFT code, r²SCAN relaxation in a fixed cell, 5 runs (cell with vacuum): from 18 s (10 atoms, 100 k-points, 4 steps) to 72 s (25 atoms, 50 k-points, 5 steps) on 16 vCPUs (AMD EPYC), summing to 3.4 min.", "Our DFT code, r²SCAN single point, 4 runs: from 63 s (5 atoms, 2,016 k-points) to 86 s (10 atoms, 210 k-points, cell with vacuum) on 4 vCPUs (AMD EPYC), summing to 5.0 min.", "Our DFT code, r²SCAN single point, 6 runs: from 22 s (10 atoms, 1,008 k-points) to 1.8 min (25 atoms, 112 k-points, cell with vacuum) on 16 vCPUs (AMD EPYC), summing to 5.1 min.", "Together these used 3.6 vCPU-hours.", "These runs were for 5 cuts of its faces together."]}}